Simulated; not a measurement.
{"formula": "Ba2ScZrS6", "space_group": "P2_1/c", "property": "relaxed structure and formation energy", "method": {"name": "r²SCAN+rVV10", "program": "dft", "known_error": "On compounds with a large volume per atom in our tests, it missed measured formation enthalpies by 0.06 eV per atom and volumes by 1.7% on average. Its competing phases and elements may have used any of our builds. Put on one zero, their energies agreed within 0.13 meV per atom in nine of ten, but about one magnetic run in fifty ended in another state."}, "notes": ["A learned potential took the relaxation's first steps, and DFT finished it. No distortion of lower symmetry was looked for, except any that an order of spins or orbitals brings, so the crystal may be unstable against one.", "The hull is built from a list of measured and predicted phases of these elements, in the same method. Most of those were relaxed by a learned potential and then loosely by DFT, which in a few left the potential's cell as it was.", "In our tests the cohesive energies of 22 transition metals missed by 0.4 eV per atom on average, and a compound carries its elements' errors in proportion.", "The states at the Fermi level are averaged over about 0.1 eV.", "A label such as S1 counts that element's sites, in the structure's order.", "The formation energy is relative to bcc Ba, hcp Sc (ferromagnetic in r²SCAN+rVV10, unlike the real metal; the moments lower that metal by about 40 meV per Sc atom), ω-Zr (lower in r²SCAN+rVV10 than its usual form) and orthorhombic S₈.", "Our list of phases has no other structure of this formula, so none was compared."], "structure": {"cell": {"a": 7.038, "b": 7.065, "c": 12.218, "beta": 125.16}, "sites": [["Ba", "4e", 0.2426, 0.0329, 0.7496], ["Sc", "2a", 0, 0, 0], ["Zr", "2d", 0.5, 0, 0.5], ["S", "4e", 0.1929, 0.2189, 0.4743], ["S", "4e", 0.2564, 0.7188, 0.4747], ["S", "4e", 0.2991, 0.0023, 0.25]], "relaxed_in": "r²SCAN+rVV10", "before_relaxation": {"source": "a calculated one from the Alexandria database", "space_group": "P2_1/c", "cell": {"a": 7.06, "b": 7.17, "c": 12.293, "beta": 125.03}, "sites": [["Ba", "4e", 0.2396, 0.0407, 0.7497], ["Sc", "2a", 0, 0, 0], ["Zr", "2d", 0.5, 0, 0.5], ["S", "4e", 0.1893, 0.2168, 0.4734], ["S", "4e", 0.2577, 0.717, 0.4737], ["S", "4e", 0.2999, 0.0041, 0.2499]]}}, "values": {"formation_energy_eV_per_atom": -2.072, "energy_above_hull_meV_per_atom": 88, "cohesive_energy_eV_per_atom": 5.38, "band_gap_eV": 0.0, "states_at_fermi_level_per_eV_per_atom": 0.79, "unenhanced_sommerfeld_coefficient_mJ_per_K2_per_mol_of_atoms": 1.86, "density_g_per_cm3": 4.03, "volume_Å3_per_atom": 24.84, "magnetic_order": "none", "dimensions_of_bonding": 3, "is_polar": false, "nearest_neighbours_Å": {"Sc–S": 2.52, "Zr–S": 2.52, "Ba–S": 3.22}, "neighbours": {"Ba": "10 S at 3.22 to 3.82 Å [2 more S at 4.07 to 4.08 Å]", "Sc": "6 S (2 at 2.52 and 4 at 2.53 Å) [ScS₆ octahedron]", "Zr": "6 S (4 at 2.52 and 2 at 2.53 Å) [ZrS₆ octahedron]", "S1": "1 Sc at 2.53 Å, 1 Zr at 2.53 Å (Sc–S–Zr 162°) and 3 Ba (1 at 3.22 and 2 at 3.44 Å)", "S2": "1 Zr at 2.52 Å, 1 Sc at 2.53 Å (Zr–S–Sc 162°) and 3 Ba (1 at 3.23 and 2 at 3.44 Å)", "S3": "1 Zr at 2.52 Å, 1 Sc at 2.52 Å (Zr–S–Sc 164°) and 4 Ba (2 at 3.23 to 3.31 and 2 at 3.80 to 3.82 Å)"}, "lowest_mixture_of_other_formulas": [{"formula": "BaZrS3", "space_group": "Pnma", "share_of_atoms": 0.5, "formation_energy_eV_per_atom": -2.162, "structure_is_from": "the Materials Project"}, {"formula": "BaSc2S4", "space_group": "Pnma", "share_of_atoms": 0.263, "formation_energy_eV_per_atom": -2.345, "structure_is_by_analogy": true}, {"formula": "Ba3Sc2S6", "space_group": "R-3c", "share_of_atoms": 0.138, "formation_energy_eV_per_atom": -2.413, "structure_is_from": "our own calculations"}, {"formula": "BaS3", "space_group": "P-42_1m", "share_of_atoms": 0.1, "formation_energy_eV_per_atom": -1.321, "structure_is_from": "the Materials Project"}], "energy_above_that_mixture_meV_per_atom": 88}, "notes_on_the_results": {"notes": ["Through its 10 S, Ba shares faces with 2 Ba, 2 Sc and 2 Zr, edges with 4 Ba, 2 Sc and 2 Zr, and corners with 8 Ba. Through its 6 S, Sc shares faces with 4 Ba, edges with 4 Ba, and corners with 6 Zr. Through its 6 S, Zr shares faces with 4 Ba, edges with 4 Ba, and corners with 6 Sc.", "Weak moments appear on a coarse mesh of k-points, but not on the finest."]}, "run_times": {"relaxation_and_ground_state": ["The learned potential PET-MAD, first guess at the structure, which DFT may not use (20 atoms): 12 s on 4 vCPUs (AMD EPYC).", "r²SCAN+rVV10 single point, 16 runs (20 atoms): from 7 s (72 k-points, light settings) to 76 s (72 k-points, spin-polarised, light settings) on 16 vCPUs, summing to 7.9 min.", "r²SCAN+rVV10 relaxation (20 atoms, 72 k-points, spin-polarised, 6 steps): 36 s on 16 vCPUs (AMD EPYC).", "r²SCAN+rVV10 single point with band energies (20 atoms, 96 k-points, bands at 160 k-points): 22 s on 16 vCPUs (AMD EPYC).", "Together these used 2.4 vCPU-hours."]}}